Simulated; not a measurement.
{"formula": "Na3HoCl6", "space_group": "P2_1/c", "property": "lattice thermal conductivity", "of": {"temperature_K": 600}, "method": {"name": "the phonons' Boltzmann equation with three-phonon, four-phonon and isotope scattering, and wave-like tunnelling between branches, on forces from r²SCAN+rVV10", "program": "Our DFT code, phono3py 4.13 and FourPhonon 1.3, with our own scripts for the force constants", "known_error": "In our tests near 300 K, some in PBEsol, crystals that were too anharmonic for this method or had imaginary modes came out at 0.3 to 4 times the measured value."}, "notes": ["An element's sites are numbered in the order in which the structure lists them.", "Wavevectors q are in the reciprocal axes of the conventional cell.", "Our tests of these vibrations against measurement had no crystal with a partly filled 4f shell in the core.", "The remaining notes are on the crystal's structure and ground state.", "Ho is calculated as trivalent, with its 4f electrons held in the core, so their moment and levels are left out. Its PAW file is pslibrary's, regenerated with an added f projector that was set by agreement with VASP.", "The gap in r²SCAN+rVV10 is usually too narrow, but the 4f levels that are left out, above all Pr's and Tb's, can really lie inside a wide gap, and make the real one narrower still."], "caution": "Some of these results are doubtful; see the notes after them.", "structure": {"cell": {"a": 6.688, "b": 7.215, "c": 11.913, "beta": 122.94}, "sites": [["Na", "2a", 0, 0, 0], ["Na", "4e", 0.2079, 0.0884, 0.7422], ["Ho", "2d", 0.5, 0, 0.5], ["Cl", "4e", 0.1129, 0.1799, 0.4316], ["Cl", "4e", 0.2529, 0.8074, 0.921], ["Cl", "4e", 0.4052, 0.0614, 0.2583]], "relaxed_in": "r²SCAN+rVV10", "starting_structure": "a measured one from the Crystallography Open Database"}, "values": {"conductivity_W_per_m_K": null}, "ground_state": {"method": "r²SCAN+rVV10", "program": "our DFT code", "energy_above_hull_meV_per_atom": 4, "magnetic_order_without_4f_moments": "none"}, "notes_on_the_results": {"notes": ["The conductivity isn't settled, since in displacements as large as thermal motion's at 600 K the cubic forces are 36.4% of the harmonic ones, and we trust force constants of the lattice at rest only up to 30%. The fitted force constants give no imaginary phonon.", "Its phonons' widths are on average 48.9% of their frequencies, counting none as over 100%, where we trust this perturbation theory only up to 8%. Without four-phonon scattering, whose calculated rates are unsure once they are so high, the mean width would be 24.5%. The solution itself came to 0.35 W/(m K), as a mean over directions. That and the figures below may be far off, and count as no values. In our tests, crystals that were too anharmonic mostly came out at 0.4 to 0.9 times their measured conductivities, but CuI at 4 times. The force constants were fitted to the forces in 70 randomly displaced supercells, with Born charges found by perturbation theory in our DFT code with r²SCAN.", "By direction, the solution came to 0.33 W/(m K) along a, 0.36 along b and 0.35 along c.", "The heat capacity is 1.70 MJ/(m³ K). In displacements as large as classical thermal motion's, the cubic forces are 36% of the harmonic ones. The strongest bonds set that figure, which says little of a loosely held atom. Over all the modes, most of which carry little heat, the phonons' widths are on average 48.9% of their frequencies, and would be 24.5% without four-phonon scattering. Four-phonon collisions make 49% of the scattering of those that carry the heat.", "Half of the heat is carried by phonons below 33 cm⁻¹, and nine tenths below 251, in a spectrum that reaches 300. Half is carried by free paths of over 0.42 nm, in modes that hold 0.88% of the heat capacity. Half is carried by phonons that are faster than 1.5 km/s, and half by those that live longer than 0.26 ps. These medians follow whichever modes still carry the heat, so more scattering can raise them.", "By frequency, in steps of 50 cm⁻¹ from zero, the shares of the heat are 59, 10, 10, 4, 7 and 10%. By branch, counted from the lowest at each wavevector, the first 6 carry 19, 22, 12, 3, 2 and 1%, and the other 54 together 41%.", "These are the 8 modes with the largest shares of the heat on this mesh of 315 wavevectors, each with its number of equivalent wavevectors, its frequency, speed and lifetime, and their joint share: branch 3 at q = (0, 0, 1/5), ×2, 24 cm⁻¹, 3.5 km/s, 2.1 ps, 4.7%; branch 3 at q = (0, 1/7, 0), ×2, 27 cm⁻¹, 3.9 km/s, 1.1 ps, 3.3%; branch 2 at q = (0, 1/7, 1/5), ×4, 21 cm⁻¹, 2.0 km/s, 2.4 ps, 3.0%; branch 1 at q = (0, 0, 1/5), ×2, 11 cm⁻¹, 1.9 km/s, 4.4 ps, 2.8%; branch 2 at q = (1/9, 1/7, 0), ×4, 19 cm⁻¹, 2.1 km/s, 1.7 ps, 2.5%; branch 2 at q = (1/9, 1/7, −1/5), ×4, 18 cm⁻¹, 1.9 km/s, 2.0 ps, 2.4%; branch 2 at q = (0, 1/7, 0), ×2, 15 cm⁻¹, 2.1 km/s, 2.3 ps, 2.1%; branch 2 at q = (1/9, 0, 0), ×2, 14 cm⁻¹, 2.0 km/s, 2.8 ps, 2.1%. The modes nearest Γ also stand for the longer waves that the mesh misses, so their shares, and those of the lowest frequencies, depend on the mesh. The four-phonon rates are sampled at random, so the lifetime and share of a mode that is scattered mostly that way can be far off.", "It would be 20% higher without four-phonon scattering, the same with one isotope of each element, and the same by relaxation times, which treat every collision as resisting the flow. Tunnelling between modes gives 85% of it, or 0.29 W/(m K), which is left out of the shares of the heat above. Our own correction for the longest sound waves, which phono3py's mesh samples poorly, gives 2% of the conductivity. In grains of 100 nm, whose walls scatter every phonon, it is 0.34 W/(m K), or 97% as much. That includes 0.29 W/(m K) of tunnelling, which was calculated again with the walls' scattering added to the modes' widths. Of the heat in those grains, tunnelling aside, half is carried below 34 cm⁻¹ and nine tenths below 252, and the lowest three branches carry 52%. With tunnelling, the conductivity within such a grain is 0.33 W/(m K) along a, 0.36 along b and 0.35 along c. Tunnelling isn't calculated again for the mean values without four-phonon scattering and with one isotope of each element, but is held at 0.29 W/(m K).", "By the fitted force constants, the lowest optical mode at Γ is 23 cm⁻¹, with 59% of its kinetic energy on Cl (34% on Cl1 and 25% on Cl2), 24% on Ho and 17% on Na (14% on Na2); and the lowest mode of the waves that double the cell, at q = (1/2, 1/2, 1/2), is 27 cm⁻¹, with 48% of its kinetic energy on Cl (21% on Cl1 and 21% on Cl2), 27% on Ho and 25% on Na (23% on Na2). Under 40 cm⁻¹ the fit can be off by tens of cm⁻¹, and can hide a weak instability. A mode can be low because its atoms are heavy, so these shares needn't show which atom is held most loosely.", "At 600 K its phonons are strongly damped. Heat then also shifts their frequencies, which is left out, and can change the value by a third or more. The 4f levels of Ho, which scatter phonons and hold heat in a real crystal, are left out.", "A separate calculation of its harmonic spectrum, by frozen waves, found no imaginary mode at its own wavevectors.", "The remaining notes are on the crystal's structure and ground state.", "Its volume ends 5% smaller than in the measured structure from which it began, which is beyond the usual error."]}, "run_times": {"this_property": ["Drawing of randomly displaced supercells: 2 s on 4 vCPUs (AMD EPYC).", "Our DFT code, r²SCAN+rVV10 single point, 74 runs: from 6 s (60 atoms, 2 k-points) to 30 s (100 atoms, 4 k-points) on 16 vCPUs (AMD EPYC), summing to 17 min.", "Our DFT code, r²SCAN DFPT permittivity and Born charges with their ground state (20 atoms, 24 k-points, 96-point k-mesh for the field's response in a reduced basis): 3.6 min on 16 vCPUs (AMD EPYC).", "phono3py and FourPhonon, phonon Boltzmann transport with three-phonon scattering and randomly sampled four-phonon processes, after a fit of force constants to given forces (20 atoms, 315 three-phonon q-points): 5.7 min on 16 vCPUs (AMD EPYC).", "Together these used 7.0 vCPU-hours."]}}